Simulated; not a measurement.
{"formula": "MgZn2O3", "space_group": "P-3m1", "property": "spin–orbit splittings at the band edges", "method": {"name": "r²SCAN with spin–orbit coupling", "program": "dft", "known_error": "In our tests on 11 semiconductors with no atom heavier than tellurium, r²SCAN's split-off energies were typically 5% under the measured ones (in Carrier and Wei, arXiv:cond-mat/0403409), while its gaps are usually too narrow, and its spin splittings have had only one test against measurement (Sakano et al., arXiv:1205.3005)."}, "notes": ["The bands, and so the gap, were made self-consistent with spin–orbit coupling, with no atom moved.", "The crystal has an inversion, which with time reversal keeps every level twofold, so no band's spins are split.", "The remaining notes are on the crystal's structure and ground state.", "The gap in r²SCAN is typically 20 to 30% too narrow, by our tests."], "caution": "The crystal's structure or ground state is in some doubt; see the notes after the results.", "structure": {"cell": {"a": 3.006, "c": 7.342}, "sites": [["Mg", "1a", 0, 0, 0], ["Zn", "2d", "1/3", "2/3", 0.3317], ["O", "1b", 0, 0, 0.5], ["O", "2d", "1/3", "2/3", 0.8386]], "relaxed_in": "r²SCAN", "starting_structure": "a calculated one from the Alexandria database"}, "values": {"r²SCAN_gap_without_the_coupling_eV": 2.62, "r²SCAN_gap_with_the_coupling_eV": 2.61, "valence_top_at": "Γ", "conduction_bottom_at": "Γ", "valence_spin_splitting_meV": 0, "valence_spin_splitting_coefficient_α_eV_Å": 0, "conduction_spin_splitting_meV": 0, "conduction_spin_splitting_coefficient_α_eV_Å": 0}, "measured": ["Measured on MgZn2O3 (alloy, P63mc): band gap 3.99 eV (film, optical transmission)."], "ground_state": {"method": "r²SCAN", "program": "dft", "energy_above_hull_meV_per_atom": 68, "magnetic_order": "none"}, "notes_on_the_results": {"notes": ["Without the coupling, neither edge is a threefold level that lies clear of the other bands, so no split-off energy is given.", "The remaining notes are on the crystal's structure and ground state.", "Another structure of this formula, one from Alexandria in space group Cc, lies 21 meV per atom below the crystal."]}, "run_times": {"this_property": ["r²SCAN+SOC single point with band energies (6 atoms, 144 k-points, with a search for the band edges over many further k-points): 7 s on 16 vCPUs (AMD EPYC)."]}}